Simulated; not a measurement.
{"formula": "ScNpO4", "space_group": "Cmmm", "property": "Bader charges", "method": {"name": "r²SCAN+U (U = 1 eV on Np), with Bader's analysis of the density", "program": "our DFT code", "known_error": "In our tests on over 100 crystals, our DFT code's and VASP's mean charges of an element differed by 0.01 e in the median, and by about 0.3 e at most, in perchlorates, where our DFT code's match a calculation with all the electrons."}, "notes": ["A Bader charge is not an oxidation state: in a salt it's usually smaller, and in an alloy it also counts how the atoms share the space.", "Our own script averages the atoms' charges, and gives any maximum of the density on a bond between two like atoms of a non-metal or metalloid to those atoms.", "The values leave out spin–orbit coupling.", "The remaining notes are on the crystal's structure and ground state.", "The ground state's moments on neptunium are the spins alone, without the orbital moments that spin–orbit coupling brings. The real moments on neptunium, and their order, may be quite different, or they may vanish.", "An order of f orbitals can distort a crystal far more here than it really does.", "With spin–orbit coupling a gap in r²SCAN+U is usually too narrow, so it needn't be nearer the real one than the gap without.", "r²SCAN+U can choose the wrong magnetic order, or give one to a crystal that really has none."], "caution": "The crystal's structure or ground state is in some doubt; see the notes after the results.", "values": {"mean_charges_e": {"Sc": 2.16, "Np": 2.74, "O": -1.22}, "mean_basin_volumes_Å3": {"Sc": 8.7, "Np": 15.1, "O": 14.0}}, "structure": {"cell": {"a": 6.746, "b": 6.852, "c": 3.455}, "sites": [["Sc", "2a", 0, 0, 0], ["Np", "2c", 0.5, 0, 0.5], ["O", "4h", 0.1942, 0, 0.5], ["O", "4i", 0, 0.3036, 0]], "relaxed_in": "r²SCAN+U (U = 1 eV on Np)", "starting_structure": "a calculated one from the Alexandria database"}, "ground_state": {"method": "r²SCAN+U", "program": "our DFT code", "energy_above_hull_meV_per_atom": 48, "magnetic_order": "antiferromagnetic"}, "notes_on_the_results": {"notes": ["The remaining notes are on the crystal's structure and ground state.", "Another structure of this formula, one built by analogy with a form of ScPaO₄, in space group Fddd, lies 12 meV per atom below the crystal.", "An order of the f orbitals strains the crystal by up to 1.1% and shifts atoms by up to 0.04 Å, which is averaged out in the structure that is given."]}, "run_times": {"this_property": ["Our DFT code, r²SCAN+U single point with Bader charges (12 atoms, 224 k-points, spin-polarised): 52 s on 16 vCPUs (Intel Xeon)."]}}